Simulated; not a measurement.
{"formula": "Fr2YbAgBr6", "space_group": "Fm-3m", "property": "effective masses", "method": {"name": "r²SCAN+rVV10 without spin–orbit coupling or phonons, as the bare bands' conductivity masses, averaged over each edge's carriers at 300 K", "program": "The DFT code and BoltzTraP2 26.3.1", "known_error": "Our tests don't cover masses that fail their checks, or that are from a gap under 0.1 eV."}, "notes": ["Carrier masses, by BoltzTraP2 on the DFT code's bands in r²SCAN+rVV10 without spin–orbit coupling, whose gap is 0.06 eV. They are averaged over the carriers in all of a band edge's valleys at 300 K, with one relaxation time, and over magnetic domains. The figures in these notes are only a guide, and aren't given as values.", "The remaining notes are on the crystal's structure and ground state.", "Nearly all the compounds of Fr from which the hull is built are copies of like elements' compounds, so a missing competing phase is likelier than usual.", "r²SCAN binds trivalent Yb too weakly, by about 0.6 eV for each Yb atom beyond its usual error, and divalent YbCl₂ by 0.4, in our tests against measurement. It also puts Yb's filled 4f levels too high, which narrows the gap of a compound of divalent Yb or closes it.", "Beside the open 4f shell of trivalent Ce, Eu or Yb, the gap in r²SCAN+rVV10 usually opens at the 4f levels, and was 4 to 8 times too narrow in our tests on five oxides.", "r²SCAN+rVV10 can choose the wrong magnetic order, or give one to a crystal that really has none."], "caution": "Some of these results are doubtful; see the notes after them.", "structure": {"cell": {"a": 11.113}, "sites": [["Fr", "8c", 0.25, 0.25, 0.25], ["Ag", "4a", 0, 0, 0], ["Yb", "4b", 0.5, 0.5, 0.5], ["Br", "24e", 0.2521, 0, 0]], "relaxed_in": "r²SCAN+rVV10", "starting_structure": "a guess, made by putting other elements into another crystal's structure, with its cell estimated from like compounds, by learned potentials and a fit to DFT's volumes"}, "values": {"electron_mass_mₑ": null, "hole_mass_mₑ": null}, "ground_state": {"method": "r²SCAN+rVV10", "program": "dft", "energy_above_hull_meV_per_atom": 0, "magnetic_order": "antiferromagnetic"}, "notes_on_the_results": {"notes": ["Electrons: 4.54 mₑ in all directions. Their density-of-states mass, with all bands and valleys, is 4.15 mₑ. At the edge's own wavevector, the next band of its spin lies 4.28 eV higher. Among the states within 0.1 eV of the edge, that vertical distance falls to about 3.58 eV.", "Holes: 0.87 mₑ in all directions. Their density-of-states mass, with all bands and valleys, is 4.58 mₑ. At the edge's own wavevector, the next band of its spin lies 0.23 eV lower. Among the states within 0.1 eV of the edge, that vertical distance falls to zero.", "The magnetic cell is twice as large as the crystal's primitive cell. That folds the bands, so the next band can be the same one, brought from another wavevector.", "With a gap under 0.1 eV the masses are unsure, since a slight error in the levels could close it, or change a light mass greatly.", "The remaining notes are on the crystal's structure and ground state.", "In its magnetic order, a distortion strains the crystal by up to 0.5% and shifts atoms by up to 0.02 Å, which is averaged out in the structure that is given."]}, "run_times": {"this_property": ["r²SCAN+rVV10 single point with band energies, 6 runs (20 atoms, 196 k-points, spin-polarised): from 5.0 min (bands at 16 k-points) to 9.7 min (bands at 247 k-points) on 16 vCPUs (Intel Xeon), summing to 46 min.", "BoltzTraP2, band interpolation and Boltzmann transport (20 atoms, 10 bands, 603 irreducible k-points): 13 s on 4 vCPUs (Intel Xeon).", "Together these used 12 vCPU-hours."]}}